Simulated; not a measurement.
{"formula": "BaZnSiO4", "space_group": "P6_3", "property": "lattice thermal conductivity", "of": {"temperature_K": 300}, "method": {"name": "harmonic phonons by finite displacements in r²SCAN", "program": "Our DFT code for the forces and phonopy 4.13 for the interpolation, with our own scripts for the force constants and sums", "known_error": "In our tests of r²SCAN, 11 of 136 crystals with a measured structure had an imaginary mode, and in 7 crystals whose lowest mode was at 20i to 73i cm⁻¹, VASP's lay within 9 cm⁻¹ of it."}, "notes": ["Wavevectors q are in the reciprocal axes of the conventional cell.", "The remaining notes are on the crystal's structure and ground state.", "The gap in r²SCAN is typically 20 to 30% too narrow, by our tests."], "caution": "Some of these results are doubtful; see the notes after them.", "values": {"conductivity_W_per_m_K": null}, "structure": {"cell": {"a": 9.097, "c": 8.727}, "sites": [["Ba", "2a", 0, 0, 0], ["Ba", "2b", "1/3", "2/3", 0.0291], ["Ba", "2b", "1/3", "2/3", 0.5301], ["Zn", "6c", 0.0107, 0.3299, 0.2171], ["Si", "6c", 0.0119, 0.3399, 0.8185], ["O", "6c", 0.0657, 0.3486, 0.9979], ["O", "6c", 0.0882, 0.2344, 0.7297], ["O", "6c", 0.0957, 0.5349, 0.757], ["O", "6c", 0.1945, 0.7616, 0.3009]], "relaxed_in": "r²SCAN", "starting_structure": "a calculated one from the Materials Project"}, "ground_state": {"method": "r²SCAN", "program": "our DFT code", "energy_above_hull_meV_per_atom": 10, "magnetic_order": "none"}, "notes_on_the_results": {"notes": ["No conductivity was calculated, since the Boltzmann equation needs every phonon to be real.", "There are imaginary modes at 1 of the 5 wavevectors that were calculated. The lowest calculated mode is 21i cm⁻¹ at q = (0, 0, 1/4). It has 53% of its kinetic energy on O and 35% on Ba. O moves furthest. So the crystal would probably distort at 0 K, unless zero-point motion prevents it. Heat can make such a structure stable, which harmonic phonons can't show."]}, "run_times": {"this_property": ["Our DFT code, r²SCAN single point, 211 runs: from 29 s (42 atoms, 48 k-points) to 3.6 min (168 atoms, 9 k-points) on 16 vCPUs, summing to 3.9 h.", "Our DFT code, r²SCAN single point (42 atoms, 36 k-points): 81 s on 4 vCPUs (AMD EPYC).", "Our DFT code, r²SCAN DFPT permittivity and Born charges with their ground state (42 atoms, 3×3×3 k-mesh, further k-points of its own for the field's response): 60 s on 16 vCPUs (AMD EPYC).", "phonopy, phonon spectrum and thermal properties from given force constants (42 atoms): 25 s on 4 vCPUs (Intel Xeon).", "phonopy, phonon density of states from given force constants (42 atoms): 4 s on 4 vCPUs (Intel Xeon).", "Together these used 63 vCPU-hours."]}}